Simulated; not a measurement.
{"property": "energy of a planar fault", "host": "ZnSe", "host_structure": "zinc-blende", "fault": "intrinsic stacking fault on (1 1 1)", "condition": "+2% of biaxial strain", "series": ["The intrinsic stacking fault on (1 1 1) in zinc-blende ZnSe, by biaxial strain"], "definition": "The energy is the excess over the perfect crystal, for each unit of the fault's area. The strain lies in the fault's plane, and the crystal is free along the normal.", "method": "r²SCAN, with plane waves and PAW, in a periodic cell of 28 atoms with no vacuum, and one fault in its 45 Å. The stacking defines the structure, so none was searched for. The atoms and the cell relaxed along the normal, keeping the threefold symmetry. The plane waves faded out smoothly about a cutoff of 450 eV, with Gaussian smearing of 0.01 eV, and energies are taken to zero width. It was relaxed on 7×7×1 k-points, and its energy is on 11×11×1. The DFT code's search for lower electronic states ran on each final structure, and included magnetic ones. HSE06, PBEsol and LDA repeated it as single points on r²SCAN's structures, at 300, 300 and 300 eV. The structures were scaled by 0.994 for PBEsol and 0.983 for LDA, which brings the pure host to that functional's own volume. HSE06 took the coarser mesh, and its energies add r²SCAN's change from that to the finer one. TASK gave band edges alone. There is no spin–orbit coupling, and no vibration or temperature. Neighbours are listed out to 2.99 Å, or to 1.22 times the nearest one's distance if that is more.", "known_errors": "Against measured intrinsic, I2 and single Shockley faults in 20 semiconductors, the median error was 10% (6 mJ/m²) in r²SCAN, 11% in HSE06, 18% in PBEsol and 29% in LDA. r²SCAN missed by a factor of 1.7 to 4.6 in ZnO, where it was low, and in GaN, InN, BeO, ZnS and ZnSe, where it was high. Other stackings' energies weren't checked. Cells half as long again moved 14 faults' energies by 1.2 mJ/m² (0.5%) on average, and at most by 9 (2.5%). The effect of strain or of carriers hasn't been checked against measurements.", "fault_energy_mJ_per_m2": {"r2SCAN": 23.8, "HSE06": 16.6, "PBEsol": 24.8, "LDA": 29.9}, "agreement": "The methods agree on the sign. They span 13.3, or 56% of their mean size.", "band_edges": {"about": "These are one-electron levels of the repeated cell, with no exciton. Each shift is from the perfect crystal's edge, aligned by the atoms' potentials midway between faults, and a narrowing over the gap means that the bands overlap. r²SCAN looked for the edges at the crystal's valleys and along lines of the plane's zone, and the other functionals took its best k-points, which are in the cell's first two reciprocal vectors. A share is a level's within 4 Å of a fault's middle, where 21% of the atoms lie. A level that the fault binds weakly or repels depends on the faults' spacing, and on the field that their steps of potential leave between them. A shift away from the gap comes from the repetition, and a lone fault has none. Against 12 measured falls of an exciton's energy at stacking faults, HSE06's narrowing had a median error of 23% (0.03 eV). It was within 15% for six of seven faults in 4H-SiC and 78% too large for the (4,1) fault, and 31 to 52% too small in GaN, ZnO and GaAs. Other boundaries' levels weren't checked. Cells half as long again moved five narrowings by 0.02 eV (14%) on average, and more than doubled 3C-SiC's, which is polar.", "HSE06": {"perfect_gap_eV": 2.171, "narrowing_eV": -0.017, "last_filled_level": {"shift_eV": -0.007, "share_near_a_fault": 0.2, "k_in_the_plane": [0.0, 0.0]}, "first_empty_level": {"shift_eV": 0.01, "share_near_a_fault": 0.18, "k_in_the_plane": [0.0, 0.0]}}, "r2SCAN": {"perfect_gap_eV": 1.638, "narrowing_eV": -0.018, "last_filled_level": {"shift_eV": -0.008, "share_near_a_fault": 0.2, "k_in_the_plane": [0.0, 0.0]}, "first_empty_level": {"shift_eV": 0.011, "share_near_a_fault": 0.18, "k_in_the_plane": [0.0, 0.0]}}, "TASK": {"perfect_gap_eV": 2.691, "narrowing_eV": -0.02, "last_filled_level": {"shift_eV": -0.007, "share_near_a_fault": 0.2, "k_in_the_plane": [0.0, 0.0]}, "first_empty_level": {"shift_eV": 0.013, "share_near_a_fault": 0.16, "k_in_the_plane": [0.0, 0.0]}}, "agreement_on_the_narrowing": "The methods agree on the sign. They span 0.003, or 16% of their mean size."}, "rise_in_an_electron's_potential_energy_across_the_fault_towards_the_cation_face_eV": {"r2SCAN": 0.032, "HSE06": 0.036, "PBEsol": 0.027, "LDA": 0.019}, "at_the_fault_r2SCAN": {"energy_for_each_cell_of_the_plane_meV": 21.5, "area_of_that_cell_ang2": 14.47, "on_the_coarser_mesh_mJ_per_m2": 23.7, "expansion_along_the_normal_ang": 0.03, "layers_by_cubic_or_hexagonal_stacking": "cccccchhcccccc", "nearest_inequivalent_atoms": [{"element": "Se", "height_ang": -3.64, "stacking": "cubic", "neighbours_ang": "1 Zn at 2.457, 3 Zn at 2.486", "bader_charge_e": -0.84}, {"element": "Zn", "height_ang": -2.86, "stacking": "hexagonal", "neighbours_ang": "1 Se at 2.463, 3 Se at 2.486", "bader_charge_e": 0.84}, {"element": "Se", "height_ang": -0.39, "stacking": "hexagonal", "neighbours_ang": "1 Zn at 2.463, 3 Zn at 2.486", "bader_charge_e": -0.85}, {"element": "Zn", "height_ang": 0.39, "stacking": "hexagonal", "neighbours_ang": "1 Se at 2.463, 3 Se at 2.486", "bader_charge_e": 0.85}, {"element": "Se", "height_ang": 2.86, "stacking": "hexagonal", "neighbours_ang": "1 Zn at 2.463, 3 Zn at 2.484", "bader_charge_e": -0.84}, {"element": "Zn", "height_ang": 3.63, "stacking": "cubic", "neighbours_ang": "1 Se at 2.457, 3 Se at 2.484", "bader_charge_e": 0.84}]}, "perfect_crystal_r2SCAN": {"space_group": "F-43m (216)", "unstrained_cell_to_which_the_indices_refer": {"a_ang": 5.667, "b_ang": 5.667, "c_ang": 5.667, "alpha": 90.0, "beta": 90.0, "gamma": 90.0}, "bulk_modulus_at_fixed_shape_and_sites_GPa": 65, "unstrained_gap_eV": 1.88, "stress_xx_yy_zz_GPa_tension_positive": [2.5, 2.5, 0.0], "atoms": [{"element": "Se", "neighbours_ang": "1 Zn at 2.457, 3 Zn at 2.483", "bader_charge_e": -0.84}, {"element": "Zn", "neighbours_ang": "1 Se at 2.457, 3 Se at 2.483", "bader_charge_e": 0.84}]}, "structure_r2SCAN": {"space_group": "P3m1 (156)", "cell_ang": [[4.087, 0.0, 0.0], [2.044, 3.539, 0.0], [0.0, 0.0, 45.274]], "atoms_ang": ["Zn 0.000 0.000 -0.015", "Se 0.000 0.000 2.442", "Zn 4.087 2.360 3.217", "Se 4.087 2.360 5.674", "Zn 2.044 1.180 6.448", "Se 2.044 1.180 8.906", "Zn 0.000 0.000 9.680", "Se 0.000 0.000 12.138", "Zn 4.087 2.360 12.912", "Se 4.087 2.360 15.369", "Zn 2.044 1.180 16.143", "Se 2.044 1.180 18.601", "Zn 0.000 0.000 19.382", "Se 0.000 0.000 21.845", "Zn 2.044 1.180 22.629", "Se 2.044 1.180 25.092", "Zn 0.000 0.000 25.869", "Se 0.000 0.000 28.326", "Zn 4.087 2.360 29.100", "Se 4.087 2.360 31.557", "Zn 2.044 1.180 32.332", "Se 2.044 1.180 34.789", "Zn 0.000 0.000 35.564", "Se 0.000 0.000 38.021", "Zn 4.087 2.360 38.795", "Se 4.087 2.360 41.253", "Zn 2.044 1.180 42.027", "Se 2.044 1.180 44.485"]}, "run_times": ["r²SCAN relaxation of the perfect crystal, in the DFT code (2 atoms): 9 s on 8 vCPUs (AMD EPYC).", "r²SCAN relaxation of a fault, with single points of it and of the perfect crystal, in the DFT code (28 atoms): 237 s on 16 vCPUs (AMD EPYC).", "HSE06 single points on r²SCAN's structures, in the DFT code (28 atoms): 891 s on 16 vCPUs (Intel Xeon).", "PBEsol search for the perfect crystal's volume, in the DFT code (2 atoms): 4 s on 8 vCPUs (AMD EPYC).", "PBEsol single points on r²SCAN's structures, in the DFT code (28 atoms): 49 s on 16 vCPUs (AMD EPYC).", "LDA search for the perfect crystal's volume, in the DFT code (2 atoms): 4 s on 8 vCPUs (AMD EPYC).", "LDA single points on r²SCAN's structures, in the DFT code (28 atoms): 49 s on 16 vCPUs (AMD EPYC).", "TASK single points on r²SCAN's structures, in the DFT code (28 atoms): 286 s on 16 vCPUs (AMD EPYC 9755)."]}